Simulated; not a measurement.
{"formula": "SrVSiO5", "space_group": "C2/c", "property": "phonon spectrum", "method": {"name": "harmonic phonons by finite displacements in r²SCAN+U", "program": "Our DFT code for the forces and phonopy 4.13 for the dynamical matrices, with our own scripts for the force constants, their interpolation and the sums", "known_error": "In our tests of r²SCAN, 11 of 136 crystals with a measured structure had an imaginary mode, and in 7 crystals whose lowest mode was at 20i to 73i cm⁻¹, VASP's lay within 9 cm⁻¹ of it. Those tests had phonopy's usual interpolation, and not this one, which hasn't been tested against measurement. It's least sure for the softest sound waves, which it can make too stiff or too soft, above all in layers, chains or molecules."}, "notes": ["The force constants are from frozen waves at 6 distinct wavevectors, on a superlattice that is at least 11 Å across.", "The LO–TO splitting is from Born charges and ε∞ found by perturbation theory in our DFT code with PBEsol+U, on the crystal as relaxed in PBEsol+U, with a U of 2.4 eV on V, so the longitudinal modes and the highest frequency are less sure than the rest.", "The optical frequencies at Γ are without the shift of the longitudinal modes.", "The zone's boundary is listed only where a wave doubles the cell.", "A negative frequency is an imaginary one.", "Wavevectors q are in the reciprocal axes of the conventional cell. After ≡ comes the shortest equivalent one.", "The remaining notes are on the crystal's structure and ground state.", "r²SCAN+U can choose the wrong magnetic order, or give one to a crystal that really has none.", "A U can give moments to a compound with one d electron that really has none, as it does the metal SrVO₃, and VO₂, whose ions really pair."], "caution": "Some of these results are doubtful; see the notes after them.", "structure": {"cell": {"a": 6.655, "b": 8.904, "c": 6.986, "beta": 113.24}, "sites": [["Sr", "4e", 0, 0.3337, 0.25], ["V", "4a", 0, 0, 0], ["Si", "4e", 0, 0.6873, 0.25], ["O", "4e", 0, 0.0552, 0.25], ["O", "8f", 0.0948, 0.2073, 0.6118], ["O", "8f", 0.1893, 0.4249, 0.9057]], "relaxed_in": "r²SCAN+U (U = 1 eV on V)", "starting_structure": "a calculated one from the Alexandria database"}, "values": {"has_imaginary_modes": true, "most_imaginary_frequency_cm-1": -223, "most_imaginary_at": "Γ", "highest_frequency_cm-1": 989, "optical_frequencies_at_gamma_cm-1": [-223, 69, 99, 132, 153, 174, 184, 184, 224, 226, 250, 264, 270, 283, 302, 306, 308, 323, 323, 325, 350, 356, 361, 375, 425, 427, 427, 465, 465, 483, 521, 524, 535, 549, 550, 585, 727, 833, 850, 857, 859, 867, 870, 886, 958], "highest_longitudinal_frequency_at_gamma_cm-1": 975, "frequencies_at_zone_boundary_cm-1": {"q = (1, 0, 0) ≡ (0, 1, 0)": [-216, 47, 76, 106, 130, 134, 142, 169, 178, 191, 206, 228, 259, 263, 267, 268, 272, 278, 288, 294, 312, 323, 331, 343, 350, 356, 370, 406, 435, 438, 465, 470, 501, 533, 541, 541, 548, 557, 593, 716, 847, 858, 860, 862, 864, 886, 943, 987], "q = (1/2, 1/2, 0)": [-215, 65, 84, 87, 137, 142, 149, 167, 167, 181, 185, 217, 223, 246, 259, 263, 281, 284, 294, 302, 311, 323, 335, 354, 359, 375, 382, 408, 433, 443, 466, 471, 510, 523, 525, 536, 546, 547, 613, 753, 835, 857, 864, 868, 871, 874, 933, 984], "q = (1/2, 1/2, 1/2)": [45, 86, 122, 126, 145, 147, 157, 165, 174, 213, 224, 226, 234, 249, 263, 280, 285, 294, 296, 317, 324, 332, 333, 349, 360, 361, 407, 410, 435, 452, 452, 470, 484, 522, 526, 541, 567, 573, 655, 713, 845, 853, 854, 860, 874, 882, 931, 989], "q = (0, 0, 1/2)": [70, 70, 100, 100, 127, 127, 154, 154, 208, 208, 232, 232, 255, 255, 265, 265, 285, 285, 298, 298, 324, 324, 350, 350, 369, 369, 417, 417, 435, 435, 483, 483, 519, 519, 532, 532, 552, 552, 706, 706, 846, 846, 863, 863, 878, 878, 964, 964], "q = (1, 0, 1/2) ≡ (0, 1, 1/2)": [81, 81, 118, 118, 135, 135, 156, 156, 214, 214, 241, 241, 255, 255, 279, 279, 283, 283, 293, 293, 325, 325, 340, 340, 346, 346, 392, 392, 442, 442, 482, 482, 504, 504, 543, 543, 560, 560, 656, 656, 846, 846, 861, 861, 879, 879, 966, 966]}, "dispersion_cm-1": {"(ζ, 0, 0)": {"ζ = 0": [-222, 0, 0, 0, 69, 102, 132, 153, 174, 184, 188, 226, 239, 250, 264, 271, 283, 302, 306, 309, 323, 325, 350, 356, 361, 375, 424, 425, 427, 431, 465, 465, 500, 521, 524, 535, 550, 559, 585, 727, 850, 857, 859, 867, 870, 886, 956, 958], "ζ = 1/2*": [-211, 70, 77, 95, 105, 124, 156, 172, 179, 184, 201, 215, 232, 248, 249, 273, 275, 284, 285, 308, 320, 334, 345, 352, 355, 372, 374, 402, 423, 452, 459, 479, 488, 519, 522, 544, 551, 568, 599, 753, 837, 848, 859, 868, 880, 881, 954, 962], "ζ = 1": [-216, 47, 76, 106, 130, 134, 142, 169, 178, 191, 206, 228, 259, 263, 267, 268, 272, 278, 288, 294, 312, 323, 331, 343, 350, 356, 370, 406, 435, 438, 465, 470, 501, 533, 541, 541, 548, 557, 593, 716, 847, 858, 860, 862, 864, 886, 943, 987]}, "(0, ζ, 0)": {"ζ = 0": [-223, 0, 0, 0, 69, 99, 132, 153, 174, 184, 187, 224, 228, 250, 264, 270, 302, 306, 306, 308, 323, 323, 338, 350, 356, 375, 414, 425, 427, 456, 465, 483, 490, 524, 528, 535, 549, 550, 601, 727, 833, 857, 859, 859, 867, 886, 958, 975], "ζ = 1/2*": [-216, 37, 63, 84, 111, 141, 146, 157, 159, 190, 195, 220, 226, 257, 260, 264, 280, 286, 298, 310, 316, 335, 336, 350, 352, 362, 406, 419, 429, 436, 476, 481, 492, 521, 524, 544, 550, 551, 601, 720, 842, 856, 859, 862, 863, 891, 951, 980], "ζ = 1": [-216, 47, 76, 106, 130, 134, 142, 169, 178, 191, 206, 228, 259, 263, 267, 268, 272, 278, 288, 294, 312, 323, 331, 343, 350, 356, 370, 406, 435, 438, 465, 470, 501, 533, 541, 541, 548, 557, 593, 716, 847, 858, 860, 862, 864, 886, 943, 987]}, "(0, 0, ζ)": {"ζ = 0": [0, 0, 0, 69, 93, 132, 153, 161, 174, 184, 219, 226, 250, 252, 264, 276, 283, 302, 306, 310, 323, 325, 350, 356, 361, 369, 375, 425, 427, 465, 465, 483, 521, 524, 535, 546, 550, 585, 665, 727, 839, 850, 859, 867, 870, 886, 948, 958], "ζ = 1/4*": [39, 55, 79, 85, 121, 137, 140, 164, 189, 192, 227, 230, 247, 251, 266, 280, 281, 289, 301, 309, 320, 325, 348, 355, 363, 367, 399, 422, 423, 456, 457, 503, 516, 528, 534, 536, 556, 560, 679, 723, 842, 849, 860, 865, 873, 884, 954, 962], "ζ = 1/2": [70, 70, 100, 100, 127, 127, 154, 154, 208, 208, 232, 232, 255, 255, 265, 265, 285, 285, 298, 298, 324, 324, 350, 350, 369, 369, 417, 417, 435, 435, 483, 483, 519, 519, 532, 532, 552, 552, 706, 706, 846, 846, 863, 863, 878, 878, 964, 964]}}, "density_of_states": {"bin_width_cm-1": 50, "percent_of_modes": [1, 5, 7, 7, 7, 12, 10, 7, 5, 6, 8, 4, 1, 1, 2, 0, 2, 10, 1, 3], "percent_imaginary": 0.8}, "mean_frequency_cm-1": null, "zero_point_energy_meV_per_atom": null, "vibrational_entropy_J_per_K_mol_atoms": null, "isochoric_heat_capacity_J_per_K_mol_atoms": null}, "ground_state": {"method": "r²SCAN+U", "program": "our DFT code", "energy_above_hull_meV_per_atom": 11, "magnetic_order": "antiferromagnetic"}, "notes_on_the_results": {"notes": ["For the interpolation, each force constant, apart from the dipoles' part, which is summed by Ewald's method, is shared among its pair's periodic images, with weights that fall as the seventh power of their distance, and the shares are then adjusted to meet Born and Huang's conditions of rotational invariance and zero stress. That leaves the modes at the superlattice's own wavevectors as they were calculated.", "There are imaginary modes at 3 of the 6 wavevectors that were calculated. The lowest calculated mode is 223i cm⁻¹ at Γ. It has 68% of its kinetic energy on V and 28% on O, and moves the atoms mostly along c. V moves furthest. So the crystal would distort at 0 K, unless zero-point motion prevents it. Heat can make such a structure stable, which harmonic phonons can't show.", "The sums over the modes don't count as values, since they need every mode to be real. With every imaginary mode, which is 0.8% of all, taken as a real one of the same size, the sums over the zone give a mean frequency of 422 cm⁻¹, a zero-point energy of 78.6 meV per atom, and at 298 K an entropy of 16.9 and a heat capacity of 17.6 J/(K·mol of atoms). The lowest gap in the spectrum runs from 766 to 831 cm⁻¹.", "The forces are those of its calculated antiferromagnetic order at 0 K.", "The dispersion's lines are in the reciprocal axes of the conventional cell, and run from Γ up to the wave that doubles the primitive cell. A point with * is interpolated, which is least sure for the lowest branches, and can make a real mode imaginary, or an imaginary one real. At ζ = 0 the longitudinal modes have their shift for that direction."]}, "run_times": {"this_property": ["Our DFT code, r²SCAN+U single point, 123 runs (spin-polarised): from 58 s (32 atoms, 168 k-points) to 5.5 min (64 atoms, 84 k-points) on 16 vCPUs (AMD EPYC), summing to 6.9 h.", "Our DFT code, PBEsol+U single point, 2 runs (32 atoms, 24 k-points, spin-polarised): 22 to 25 s each on 4 vCPUs (AMD EPYC).", "Our DFT code, PBEsol+U single point, 2 runs (32 atoms, spin-polarised): 26 s (120 k-points) and 33 s (128 k-points) on 16 vCPUs (AMD EPYC).", "Our DFT code, PBEsol+U search for the lowest filling of the orbitals (32 atoms, 8 k-points, spin-polarised, light settings): 2.8 min on 4 vCPUs (AMD EPYC).", "Our DFT code, PBEsol+U relaxation (32 atoms, 48 k-points, spin-polarised, 5 steps): 22 s on 16 vCPUs (AMD EPYC).", "Our DFT code, PBEsol+U single point with band energies, 3 runs (32 atoms, 120 k-points, spin-polarised): from 25 s (bands at 11 k-points) to 57 s (bands at 136 k-points) on 16 vCPUs (AMD EPYC), summing to 1.8 min.", "Our DFT code, PBEsol+U DFPT permittivity and Born charges with their ground state (32 atoms, 60 k-points, further k-points of its own for the field's response, spin-polarised): 2.5 min on 16 vCPUs (AMD EPYC).", "phonopy, phonon spectrum and thermal properties from given force constants (16 atoms): 5 s on 4 vCPUs (AMD EPYC).", "phonopy, phonon spectrum and thermal properties from given force constants (16 atoms): 52 s on 1 vCPU (Intel Xeon).", "phonopy, phonon density of states from given force constants (16 atoms): 17 s on 1 vCPU (Intel Xeon).", "phonopy, phonon dispersion from given force constants (16 atoms): 1 s on 1 vCPU (Intel Xeon).", "Together these used 113 vCPU-hours."]}}